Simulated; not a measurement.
{"series": "recombinative desorption, as the cover of the other sites changes (reaction: H* + H* → H₂(g); crystal: Si; face: (001)-2×1; at facing atoms of two dimer rows (Ge–H and Ge–H))", "what_changes": "the cover of the other sites", "about": "These values are gathered from the members' own records, and the series may have further members that aren't given here. A pair of members is compared in the methods that have both. The methods disagree on it if two put it in opposite orders, each by more than any stated margin, and it's otherwise too close to tell if one is within that margin. Signs are counted likewise. A percentage is null where the mean size is within the margin. Agreement between methods doesn't show that they're right.", "quantities": [{"quantity": "the barrier from the lowest earlier minimum on the surface to the saddle, in eV", "methods_and_checks": [{"for": ["H"], "about": "Plane-wave PAW DFT on slabs in the DFT code, with no zero-point terms. A learned potential proposed the structures, r²SCAN+rVV10 converged them, and any other method is a single point on those. This sort of step missed our check against measurements. Against 6 measured barriers to the desorption of H₂ from Si, Ge and diamond, and of HCl and HBr from Ge, with zero-point terms added and the lowest of our mechanisms for each, r²SCAN+rVV10 was off by 0.33 eV on average (15% of their mean size), and too high in 4. On the same structures the error was 0.34 eV (15%) in HSE06-D3(BJ), 0.43 eV (19%) in rev-vdW-DF2, 0.49 eV (21%) in RPBE. Of 8 differences over 0.3 eV between those cases, r²SCAN+rVV10 had the right sign in 8, and was off by 0.63 eV (39%) on average. Most of the references rest on desorption peaks with an assumed prefactor, and are uncertain by about 15%. The largest misses, on diamond, are each for one mechanism. RPBE has no dispersion term, so can put a state that dispersion binds, as it does a large adsorbed molecule, far too high. The methods' agreement is therefore also counted without it. A value “on a cluster” is a hybrid's on the slab, corrected to the named method on a cluster that is cut from it, and so isn't independent of that hybrid's."}, {"for": ["none"], "about": "Plane-wave PAW DFT on slabs in the DFT code, with no zero-point terms. A learned potential proposed the structures, r²SCAN+rVV10 converged them, and any other method is a single point on those. This sort of step missed our check against measurements. Against 6 measured barriers to the desorption of H₂ from Si, Ge and diamond, and of HCl and HBr from Ge, with zero-point terms added and the lowest of our mechanisms for each, r²SCAN+rVV10 was off by 0.33 eV on average (15% of their mean size), and too high in 4. On the same structures the error was 0.34 eV (15%) in HSE06-D3(BJ), 0.43 eV (19%) in rev-vdW-DF2, 0.49 eV (21%) in RPBE. Of 8 differences over 0.3 eV between those cases, r²SCAN+rVV10 had the right sign in 8, and was off by 0.63 eV (39%) on average. Most of the references rest on desorption peaks with an assumed prefactor, and are uncertain by about 15%. The largest misses, on diamond, are each for one mechanism. RPBE has no dispersion term, so can put a state that dispersion binds, as it does a large adsorbed molecule, far too high. The methods' agreement is therefore also counted without it."}], "members": [{"member": "H", "note": "Its own record lists a doubt.", "r²SCAN+rVV10": 2.06, "HSE06-D3(BJ)": 2.12, "rev-vdW-DF2": 1.75, "RPBE": 1.82, "ωB97M-V on a cluster": 2.68}, {"member": "none", "note": "Its own record lists a doubt. In one of its states a bare dimer is flat, and the methods disagree on what that costs.", "r²SCAN+rVV10": 1.97, "HSE06-D3(BJ)": 2.03, "rev-vdW-DF2": 1.64, "RPBE": 1.72}], "agreement": {"margin": 0.03, "all methods but RPBE and ωB97M-V on a cluster": {"on_each_member's_sign": {"agree": 2, "disagree": 0}, "on_each_pair's_order": {"agree": 1, "disagree": 0}}, "all methods": {"on_each_member's_sign": {"agree": 2, "disagree": 0}, "on_each_pair's_order": {"agree": 1, "disagree": 0}}, "HSE06-D3(BJ) against r²SCAN+rVV10": {"on_each_member's_sign": {"agree": 2, "disagree": 0}, "on_each_pair's_order": {"agree": 1, "disagree": 0}, "mean_difference": 0.06, "mean_absolute_difference_as_percent_of_the_mean_size": 3.0, "mean_absolute_difference_in_changes_between_members_as_percent_of_their_mean_size": 0.0}, "rev-vdW-DF2 against r²SCAN+rVV10": {"on_each_member's_sign": {"agree": 2, "disagree": 0}, "on_each_pair's_order": {"agree": 1, "disagree": 0}, "mean_difference": -0.32, "mean_absolute_difference_as_percent_of_the_mean_size": 15.9, "mean_absolute_difference_in_changes_between_members_as_percent_of_their_mean_size": 22.2}, "RPBE against r²SCAN+rVV10": {"on_each_member's_sign": {"agree": 2, "disagree": 0}, "on_each_pair's_order": {"agree": 1, "disagree": 0}, "mean_difference": -0.245, "mean_absolute_difference_as_percent_of_the_mean_size": 12.2, "mean_absolute_difference_in_changes_between_members_as_percent_of_their_mean_size": 11.1}}}, {"quantity": "the largest rise on the whole way from the reactants to the products, any desorption included, in eV", "methods_and_checks": [{"for": ["H"], "about": "Plane-wave PAW DFT on slabs in the DFT code, with no zero-point terms. A learned potential proposed the structures, r²SCAN+rVV10 converged them, and any other method is a single point on those. This sort of step missed our check against measurements. Against 6 measured barriers to the desorption of H₂ from Si, Ge and diamond, and of HCl and HBr from Ge, with zero-point terms added and the lowest of our mechanisms for each, r²SCAN+rVV10 was off by 0.33 eV on average (15% of their mean size), and too high in 4. On the same structures the error was 0.34 eV (15%) in HSE06-D3(BJ), 0.43 eV (19%) in rev-vdW-DF2, 0.49 eV (21%) in RPBE. Of 8 differences over 0.3 eV between those cases, r²SCAN+rVV10 had the right sign in 8, and was off by 0.63 eV (39%) on average. Most of the references rest on desorption peaks with an assumed prefactor, and are uncertain by about 15%. The largest misses, on diamond, are each for one mechanism. RPBE has no dispersion term, so can put a state that dispersion binds, as it does a large adsorbed molecule, far too high. The methods' agreement is therefore also counted without it. A value “on a cluster” is a hybrid's on the slab, corrected to the named method on a cluster that is cut from it, and so isn't independent of that hybrid's."}, {"for": ["none"], "about": "Plane-wave PAW DFT on slabs in the DFT code, with no zero-point terms. A learned potential proposed the structures, r²SCAN+rVV10 converged them, and any other method is a single point on those. This sort of step missed our check against measurements. Against 6 measured barriers to the desorption of H₂ from Si, Ge and diamond, and of HCl and HBr from Ge, with zero-point terms added and the lowest of our mechanisms for each, r²SCAN+rVV10 was off by 0.33 eV on average (15% of their mean size), and too high in 4. On the same structures the error was 0.34 eV (15%) in HSE06-D3(BJ), 0.43 eV (19%) in rev-vdW-DF2, 0.49 eV (21%) in RPBE. Of 8 differences over 0.3 eV between those cases, r²SCAN+rVV10 had the right sign in 8, and was off by 0.63 eV (39%) on average. Most of the references rest on desorption peaks with an assumed prefactor, and are uncertain by about 15%. The largest misses, on diamond, are each for one mechanism. RPBE has no dispersion term, so can put a state that dispersion binds, as it does a large adsorbed molecule, far too high. The methods' agreement is therefore also counted without it."}], "members": [{"member": "H", "note": "Its own record lists a doubt.", "r²SCAN+rVV10": 2.06, "HSE06-D3(BJ)": 2.12, "rev-vdW-DF2": 1.75, "RPBE": 1.82, "ωB97M-V on a cluster": 2.68}, {"member": "none", "note": "Its own record lists a doubt. In one of its states a bare dimer is flat, and the methods disagree on what that costs.", "r²SCAN+rVV10": 1.97, "HSE06-D3(BJ)": 2.03, "rev-vdW-DF2": 1.64, "RPBE": 1.72}], "agreement": {"margin": 0.03, "all methods but RPBE and ωB97M-V on a cluster": {"on_each_member's_sign": {"agree": 2, "disagree": 0}, "on_each_pair's_order": {"agree": 1, "disagree": 0}}, "all methods": {"on_each_member's_sign": {"agree": 2, "disagree": 0}, "on_each_pair's_order": {"agree": 1, "disagree": 0}}, "HSE06-D3(BJ) against r²SCAN+rVV10": {"on_each_member's_sign": {"agree": 2, "disagree": 0}, "on_each_pair's_order": {"agree": 1, "disagree": 0}, "mean_difference": 0.06, "mean_absolute_difference_as_percent_of_the_mean_size": 3.0, "mean_absolute_difference_in_changes_between_members_as_percent_of_their_mean_size": 0.0}, "rev-vdW-DF2 against r²SCAN+rVV10": {"on_each_member's_sign": {"agree": 2, "disagree": 0}, "on_each_pair's_order": {"agree": 1, "disagree": 0}, "mean_difference": -0.32, "mean_absolute_difference_as_percent_of_the_mean_size": 15.9, "mean_absolute_difference_in_changes_between_members_as_percent_of_their_mean_size": 22.2}, "RPBE against r²SCAN+rVV10": {"on_each_member's_sign": {"agree": 2, "disagree": 0}, "on_each_pair's_order": {"agree": 1, "disagree": 0}, "mean_difference": -0.245, "mean_absolute_difference_as_percent_of_the_mean_size": 12.2, "mean_absolute_difference_in_changes_between_members_as_percent_of_their_mean_size": 11.1}}}, {"quantity": "the reaction energy, in eV", "methods_and_checks": [{"for": ["H"], "about": "Plane-wave PAW DFT on slabs in the DFT code, with no zero-point terms. A learned potential proposed the structures, r²SCAN+rVV10 converged them, and any other method is a single point on those. This sort of step missed our check against measurements. Against 6 measured barriers to the desorption of H₂ from Si, Ge and diamond, and of HCl and HBr from Ge, with zero-point terms added and the lowest of our mechanisms for each, r²SCAN+rVV10 was off by 0.33 eV on average (15% of their mean size), and too high in 4. On the same structures the error was 0.34 eV (15%) in HSE06-D3(BJ), 0.43 eV (19%) in rev-vdW-DF2, 0.49 eV (21%) in RPBE. Of 8 differences over 0.3 eV between those cases, r²SCAN+rVV10 had the right sign in 8, and was off by 0.63 eV (39%) on average. Most of the references rest on desorption peaks with an assumed prefactor, and are uncertain by about 15%. The largest misses, on diamond, are each for one mechanism. RPBE has no dispersion term, so can put a state that dispersion binds, as it does a large adsorbed molecule, far too high. The methods' agreement is therefore also counted without it. A value “on a cluster” is a hybrid's on the slab, corrected to the named method on a cluster that is cut from it, and so isn't independent of that hybrid's."}, {"for": ["none"], "about": "Plane-wave PAW DFT on slabs in the DFT code, with no zero-point terms. A learned potential proposed the structures, r²SCAN+rVV10 converged them, and any other method is a single point on those. This sort of step missed our check against measurements. Against 6 measured barriers to the desorption of H₂ from Si, Ge and diamond, and of HCl and HBr from Ge, with zero-point terms added and the lowest of our mechanisms for each, r²SCAN+rVV10 was off by 0.33 eV on average (15% of their mean size), and too high in 4. On the same structures the error was 0.34 eV (15%) in HSE06-D3(BJ), 0.43 eV (19%) in rev-vdW-DF2, 0.49 eV (21%) in RPBE. Of 8 differences over 0.3 eV between those cases, r²SCAN+rVV10 had the right sign in 8, and was off by 0.63 eV (39%) on average. Most of the references rest on desorption peaks with an assumed prefactor, and are uncertain by about 15%. The largest misses, on diamond, are each for one mechanism. RPBE has no dispersion term, so can put a state that dispersion binds, as it does a large adsorbed molecule, far too high. The methods' agreement is therefore also counted without it."}], "members": [{"member": "H", "note": "Its own record lists a doubt.", "r²SCAN+rVV10": 1.77, "HSE06-D3(BJ)": 1.82, "rev-vdW-DF2": 1.64, "RPBE": 1.47}, {"member": "none", "note": "Its own record lists a doubt. In one of its states a bare dimer is flat, and the methods disagree on what that costs.", "r²SCAN+rVV10": 1.16, "HSE06-D3(BJ)": 1.07, "rev-vdW-DF2": 0.6, "RPBE": 0.44}], "agreement": {"margin": 0.03, "all methods but RPBE": {"on_each_member's_sign": {"agree": 2, "disagree": 0}, "on_each_pair's_order": {"agree": 1, "disagree": 0}}, "all methods": {"on_each_member's_sign": {"agree": 2, "disagree": 0}, "on_each_pair's_order": {"agree": 1, "disagree": 0}}, "HSE06-D3(BJ) against r²SCAN+rVV10": {"on_each_member's_sign": {"agree": 2, "disagree": 0}, "on_each_pair's_order": {"agree": 1, "disagree": 0}, "mean_difference": -0.02, "mean_absolute_difference_as_percent_of_the_mean_size": 4.8, "mean_absolute_difference_in_changes_between_members_as_percent_of_their_mean_size": 23.0}, "rev-vdW-DF2 against r²SCAN+rVV10": {"on_each_member's_sign": {"agree": 2, "disagree": 0}, "on_each_pair's_order": {"agree": 1, "disagree": 0}, "mean_difference": -0.345, "mean_absolute_difference_as_percent_of_the_mean_size": 23.5, "mean_absolute_difference_in_changes_between_members_as_percent_of_their_mean_size": 70.5}, "RPBE against r²SCAN+rVV10": {"on_each_member's_sign": {"agree": 2, "disagree": 0}, "on_each_pair's_order": {"agree": 1, "disagree": 0}, "mean_difference": -0.51, "mean_absolute_difference_as_percent_of_the_mean_size": 34.8, "mean_absolute_difference_in_changes_between_members_as_percent_of_their_mean_size": 68.9}}}]}